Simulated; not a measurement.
{"formula": "LiSrIn2Br5", "space_group": "Cmc2_1", "property": "Bader charges", "method": {"name": "r²SCAN+rVV10, with Bader's analysis of the density", "program": "our DFT code", "known_error": "In our tests on over 100 crystals, our DFT code's and VASP's mean charges of an element differed by 0.01 e in the median, and by about 0.3 e at most, in perchlorates, where our DFT code's match a calculation with all the electrons."}, "notes": ["Sites are numbered by element in the order of the structure's list, and are given only where an element's atoms differ by 0.05 e or more.", "A Bader charge is not an oxidation state: in a salt it's usually smaller, and in an alloy it also counts how the atoms share the space.", "Our own script averages the atoms' charges, and gives any maximum of the density on a bond between two like atoms of a non-metal or metalloid to those atoms.", "The remaining notes are on the crystal's structure and ground state.", "The gap of a halide in r²SCAN+rVV10 is typically 25 to 35% too narrow, by our tests."], "values": {"mean_charges_e": {"Li": 0.9, "Sr": 1.58, "In": 0.74, "Br": -0.79}, "charges_of_unlike_sites_e": {"Br1": -0.76, "Br2": -0.75, "Br3": -0.82, "Br4": -0.78, "Br5": -0.84}, "mean_basin_volumes_Å3": {"Li": 3.9, "Sr": 19.3, "In": 30.3, "Br": 39.5}}, "structure": {"cell": {"a": 4.49, "b": 18.762, "c": 13.356}, "sites": [["Li", "4a", 0, 0.0473, 0], ["Sr", "4a", 0, 0.2978, 0.4026], ["In", "4a", 0, 0.3787, 0.0997], ["In", "4a", 0, 0.4009, 0.7494], ["Br", "4a", 0, 0.0104, 0.6659], ["Br", "4a", 0, 0.1376, 0.4197], ["Br", "4a", 0, 0.1826, 0.054], ["Br", "4a", 0, 0.2127, 0.752], ["Br", "4a", 0, 0.4616, 0.4108]], "relaxed_in": "r²SCAN+rVV10", "starting_structure": "a calculated one from the Alexandria database"}, "ground_state": {"method": "r²SCAN+rVV10", "program": "our DFT code", "energy_above_hull_meV_per_atom": 41, "magnetic_order": "none"}, "run_times": {"this_property": ["Our DFT code, r²SCAN+rVV10 single point with Bader charges (18 atoms, 80 k-points): 23 s on 16 vCPUs (Intel Xeon)."]}}